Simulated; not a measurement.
{"formula": "Cs4EuCl6", "space_group": "R-3c", "property": "relaxed structure and formation energy", "method": {"name": "r²SCAN+rVV10", "program": "dft"}, "notes": ["A learned potential took the relaxation's first steps, and DFT finished it. No distortion of lower symmetry was looked for, except any that an order of spins or orbitals brings, so the crystal may be unstable against one.", "The hull is built from a list of measured and predicted phases of these elements, in the same method. Most of those were relaxed by a learned potential and then loosely by DFT, which in a few left the potential's cell as it was.", "A label such as Cs1 counts that element's sites, in the structure's order.", "The formation energy is relative to bcc Cs, distorted bcc Eu (antiferromagnetic in r²SCAN+rVV10) and Cl₂ molecules.", "Our list of phases has no other structure of this formula, so none was compared.", "r²SCAN can make the volume of a compound of divalent Eu 5% too small.", "r²SCAN+rVV10 can choose the wrong magnetic order, or give one to a crystal that really has none."], "caution": "Some of these results are doubtful; see the notes after them.", "values": {"formation_energy_eV_per_atom": -2.47, "energy_above_hull_meV_per_atom": 7, "cohesive_energy_eV_per_atom": 3.69, "band_gap_eV": 1.1, "gap_is_direct": true, "least_direct_gap_eV": 1.1, "density_g_per_cm3": 3.66, "volume_Å3_per_atom": 36.99, "magnetic_order": "ferromagnetic", "kind_of_order_is_decided_in_this_method": false, "net_moment_μB_per_formula_unit": 7.0, "dimensions_of_bonding": 3, "is_polar": false, "nearest_neighbours_Å": {"Eu–Cl": 2.86, "Cs–Cl": 3.41}, "neighbours": {"Cs1": "6 Cl at 3.41 Å [distorted CsCl₆ trigonal prism]", "Cs2": "8 Cl at 3.53 to 3.65 Å", "Eu": "6 Cl at 2.86 Å [EuCl₆ octahedron]", "Cl": "1 Eu at 2.86 Å and 5 Cs at 3.41 to 3.65 Å"}, "lowest_mixture_of_other_formulas": [{"formula": "CsCl", "space_group": "Pm-3m", "share_of_atoms": 0.727, "formation_energy_eV_per_atom": -2.341, "structure_is_from": "the Materials Project"}, {"formula": "EuCl2", "space_group": "Pnma", "share_of_atoms": 0.273, "formation_energy_eV_per_atom": -2.838, "structure_is_from": "the Materials Project"}], "energy_above_that_mixture_meV_per_atom": 7}, "structure": {"cell": {"a": 13.028, "c": 16.606}, "sites": [["Cs", "6a", 0, 0, 0.25], ["Cs", "18e", 0.3702, 0, 0.25], ["Eu", "6b", 0, 0, 0], ["Cl", "36f", 0.0258, 0.1898, 0.4]], "relaxed_in": "r²SCAN+rVV10", "before_relaxation": {"source": "a guess, made by putting other elements into another crystal's structure, and relaxing or resizing it with learned potentials", "space_group": "R-3c", "cell": {"a": 13.361, "c": 16.68}, "sites": [["Cs", "6a", 0, 0, 0.25], ["Cs", "18e", 0.3687, 0, 0.25], ["Eu", "6b", 0, 0, 0], ["Cl", "36f", 0.0219, 0.1857, 0.3999]]}}, "notes_on_the_results": {"notes": ["The relaxed crystal is itself among the listed phases, one built by analogy with a form of Cs₄EuI₆.", "The magnetic order is undecided, since the lowest states are too close to rank with confidence. The spins lie 8.0 Å or more apart and hardly couple, so they would be paramagnetic at all but the lowest temperatures.", "The band gap is direct, at Γ. Both edges of the gap belong to the majority spin. The valence bands are as high at the zone-boundary point k = (0, 0.5, 1), to within 0.01 eV. r²SCAN puts europium's filled 4f states too high, so the real gap may be much wider than r²SCAN's. Here k is in the reciprocal axes of the conventional cell."], "on_the_method": {"known_error": "On compounds with a large volume per atom in our tests, it missed measured formation enthalpies by 0.06 eV per atom and volumes by 1.7% on average. Its competing phases and elements may have used any of our builds. Put on one zero, their energies agreed within 0.13 meV per atom in nine of ten, but about one magnetic run in fifty ended in another state."}}, "run_times": {"relaxation_and_ground_state": ["The learned potential PET-OMat, first guess at the structure, which DFT may not use (22 atoms): 9 s on 4 vCPUs (AMD EPYC).", "r²SCAN+rVV10 single point, 6 runs (spin-polarised): from 11 s (22 atoms, 3×3×3 k-mesh) to 21 s (44 atoms, 8 k-points, light settings) on 16 vCPUs, summing to 88 s.", "r²SCAN+rVV10 single point (22 atoms, 16 k-points, spin-polarised, light settings): 48 s on 4 vCPUs (Intel Xeon).", "r²SCAN+rVV10 relaxation, 5 runs (spin-polarised): from 14 s (22 atoms, 4×4×4 k-mesh, 2 steps) to 1.9 min (44 atoms, 32 k-points, 2 steps) on 16 vCPUs, summing to 4.1 min.", "r²SCAN+rVV10 single point with band energies, 2 runs (22 atoms, 4×4×4 k-mesh, spin-polarised): 48 s (bands at 16 k-points) and 55 s (bands at 24 k-points) on 16 vCPUs (Intel Xeon).", "Together these used 2.0 vCPU-hours."]}}